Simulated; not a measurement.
{"fragment": "CHNH2", "formula": "CH3N", "face": "Mo₃Si(110)", "about": "Part of a network of reactions for the thermal atomic layer deposition of Mo3Si on itself. The slab was cut from the crystal at rev-vdW-DF2's lattice (a = 4.891 Å), and is 6.7 Å thick, with its lowest 44% of atoms held and Si outermost. In rev-vdW-DF2 it had the lowest surface energy of 15 endings of 5 low-index faces that aren't polar, each in its smallest cell, at chemical potentials midway between those of the film's equilibria with its two neighbouring solids. In rev-vdW-DF2's tests of this slab with Cl, CO and an adatom, a finer k-mesh than the energies' moved an energy of adsorption by up to 0.008 eV (0.5%), a wider cell (where the site was the same) by 0.005 eV (0.3%), and more held layers by 0.05 eV (3.1%), where the percentages are of those energies' mean size.", "method": "Plane-wave PAW DFT. rev-vdW-DF2 made the structures and vibrations, from starts that learned potentials proposed, and r²SCAN+rVV10, optB88-vdW and RPBE are single points on those structures. optB88-vdW is close kin to rev-vdW-DF2, so their agreement shows little, and RPBE has no dispersion, so it binds large fragments too weakly. A star marks what is adsorbed. Each fragment is alone in its cell on a clean face, where a film that grows is crowded and rough. Energies are electronic, with no zero-point energy unless they say so. The slab is Mo48Si24, with its lowest 32 atoms held, in a cell of 1.35 nm² by 22.5 Å, with a dipole correction. Its k-mesh is 2×2 shifted for structures and 3×3 shifted for energies, which are extrapolated from a Gaussian smearing of 0.2 eV. Each energy had a search for lower electronic states. rev-vdW-DF2's also tested for a magnet, and the other methods have spin only where it found one. Free molecules and solids were relaxed in rev-vdW-DF2 too, in cells and meshes of their own, and each method has one cutoff for them and the slab. Atoms count as bonded within 1.22 times the sum of their covalent radii plus 0.1 Å, and hollows of different stacking aren't told apart. Wavenumbers are with the slab held still, so by the reduced mass the stretch of a bond to one of its atoms is too low, by up to about half where that atom is much the lighter.", "search": "The learned potential PET-MAD relaxed 40 starts, which were made by docking it at random sites. It then tried 16 changes to the lowest. Another learned potential relaxed 96 more starts. DFT relaxed 5 of the proposed structures.", "known_errors": ["Against 9 binding energies of H, O and small molecules on Ru, Rh and Ir, derived from measurements, the mean absolute error was 0.33 eV (29% of the mean size) in rev-vdW-DF2, 0.49 (43%) in r²SCAN+rVV10, 0.33 (29%) in optB88-vdW and 0.29 (25%) in RPBE. In rev-vdW-DF2, all of them were too strong. RPBE's error is mostly that of NH₃ and two alkanes, which it binds too weakly or not at all. In rev-vdW-DF2, 7 differences between them of over 0.2 eV (0.61 on average) were 25% off, and 100% had the right sign. So rev-vdW-DF2 missed our pass mark (0.2 eV and 25%, with differences under 50% off and 85% right in sign). Trends between faces are barely tested. No measured case had a halogen, a precursor or a large ligand, or was on Mo or a compound.", "A random 75 early fragments were searched again, about three times as hard and from another seed. In rev-vdW-DF2 that found a state over 0.1 eV lower (3% of a mean formation energy) in 6 of them, by at most 0.8 eV. The larger ones among them had had about 50 to 65 starts on PET-MAD, where later ones have 112."], "formation_energy_eV": {"reaction": "CH4(g) + NH3(g) → CHNH2* + 2 H2(g)", "rev-vdW-DF2": 0.81, "r²SCAN+rVV10": 0.98, "optB88-vdW": 0.82, "RPBE": 1.64, "range": "0.83 eV, 78% of their mean size (0.17 eV without RPBE)", "signs": "agree"}, "in_rev-vdW-DF2": {"bonded": "C to 1 Mo and 1 Si; N to 1 Mo", "bonds_to_the_slab_Å": {"C1–Si(s)": [1.89], "C1–Mo(s)": [2.22], "N3–Mo(s)": [2.26]}, "own_bonds_Å": {"C1–H2": 1.1, "C1–N3": 1.49, "N3–H4": 1.03, "N3–H5": 1.03}, "bader_charge_e": -0.95, "bader_charges_e": {"C1": -0.68, "H2": 0.03, "N3": -1.03, "H4": 0.36, "H5": 0.36}, "work_function_eV": {"clean": 4.7, "with_it": 4.23}, "d_band_centre_of_the_bonded_atoms_when_clean_eV": -0.28, "largest_move_of_a_slab_atom_Å": 0.19, "wavenumbers_cm-1": "219 257 370 414 546 638 714 926 990 1119 1205 1546 2948 3283 3359", "poses_and_their_eV_above_it_on_the_structures_mesh": [["C to 1 Mo and 1 Si; N to 1 Mo", 0.0], ["C to 1 Mo and 1 Si; N to 1 Mo", 0.05], ["C to 1 Mo", 0.35]], "structure_Å": "C1 0.00 0.00 1.27; H2 0.05 0.67 2.15; N3 -0.24 -1.43 1.62; H4 0.53 -1.84 2.17; H5 -1.11 -1.54 2.14; Mo(s) -1.09 0.76 -0.50; Si(s) 1.41 0.04 0.02; Mo(s) -0.35 -2.25 -0.49"}, "run_times": ["a search for a fragment's poses with the learned potential PET-MAD (77 atoms): 135 s on 16 vCPUs (AMD EPYC).", "relaxations with a learned potential, and not DFT (77 atoms): 5 s on one shared H100.", "rev-vdW-DF2 relaxation of a slab, 6 runs (72 to 77 atoms): 31 to 363 s each on 16 vCPUs (AMD EPYC, Intel Xeon).", "rev-vdW-DF2 single point on a slab, with a search for lower electronic states, 3 runs (72 to 77 atoms): 19 to 1,147 s each on 16 vCPUs (AMD EPYC, Intel Xeon).", "r²SCAN+rVV10 single point on a slab, with a search for lower electronic states, 2 runs (72 to 77 atoms): 95 to 182 s each on 16 vCPUs (AMD EPYC).", "optB88-vdW single point on a slab, with a search for lower electronic states, 2 runs (72 to 77 atoms): 30 to 53 s each on 16 vCPUs (AMD EPYC).", "RPBE single point on a slab, with a search for lower electronic states, 2 runs (72 to 77 atoms): 39 to 40 s each on 16 vCPUs (AMD EPYC).", "rev-vdW-DF2 force constants of an adsorbate by finite differences in the DFT code (77 atoms): 355 s on 16 vCPUs (AMD EPYC)."]}